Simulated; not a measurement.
{"formula": "Sr5(BO3)3Br", "space_group": "C222_1", "property": "electronic permittivity and Born charges", "method": {"name": "HSE06 perturbation theory, with the ions held, on the structure from r²SCAN", "program": "dft", "known_error": "In our tests of HSE06 on 19 crystals without moments, the electronic permittivity was typically 2% from the measured one, and at worst 35% too low."}, "notes": ["The indices and the reflectance, at normal incidence, hold well below the gap and above the vibrations, and the polarisability is by Clausius and Mossotti's relation. A single permittivity is a mean over directions, and the single index and the reflectance follow from the mean electronic permittivity. The principal indices are listed lowest first, and the birefringence is their spread.", "Tensors have x along a and y in the plane of a and b, and a Born tensor is that of the atom at its site's listed position, with a row for each direction of the field. An element's sites are numbered in the structure's order.", "The structure's stability wasn't tested in HSE06.", "The remaining notes are on the crystal's structure and ground state.", "The gap in r²SCAN is typically 20 to 30% too narrow, by our tests."], "values": {"electronic_permittivity": 2.92, "refractive_index": 1.71, "principal_refractive_indices": [1.702, 1.705, 1.719], "birefringence": 0.018, "reflectance_below_the_gap": 0.068, "electronic_polarisability_Å3_per_formula_unit": 25.1, "electronic_permittivity_tensor": [[2.96, 0, 0], [0, 2.9, 0], [0, 0, 2.91]], "born_charges_e": [{"site": "Sr1", "mean": 2.55, "tensor": [[2.64, 0, 0], [0, 2.48, 0.16], [0, 0.16, 2.52]]}, {"site": "Sr2", "mean": 2.5, "tensor": [[2.4, 0, -0.04], [0, 2.43, 0], [-0.08, 0, 2.66]]}, {"site": "Sr3", "mean": 2.49, "tensor": [[2.42, 0, -0.24], [0, 2.36, 0], [-0.28, 0, 2.68]]}, {"site": "Sr4", "mean": 2.41, "tensor": [[2.54, 0.06, 0.04], [0.07, 2.32, -0.04], [0.08, 0, 2.37]]}, {"site": "B1", "mean": 1.97, "tensor": [[2.51, 0, 0], [0, 0.78, 0.16], [0, 0.06, 2.62]]}, {"site": "B2", "mean": 2.0, "tensor": [[2.48, -0.2, -0.61], [-0.2, 2.54, -0.77], [-0.64, -0.78, 0.97]]}, {"site": "O1", "mean": -1.95, "tensor": [[-2.66, 0, 0], [0, -1.49, -0.03], [0, -0.02, -1.71]]}, {"site": "O2", "mean": -1.96, "tensor": [[-1.91, -0.32, 0.35], [-0.36, -2.01, 0.39], [0.33, 0.33, -1.96]]}, {"site": "O3", "mean": -1.91, "tensor": [[-1.88, 0.36, 0], [0.42, -2.42, 0.4], [-0.01, 0.39, -1.42]]}, {"site": "O4", "mean": -1.89, "tensor": [[-2.45, 0.26, -0.35], [0.22, -1.84, -0.07], [-0.37, -0.07, -1.36]]}, {"site": "O5", "mean": -1.89, "tensor": [[-1.92, 0.08, 0.37], [0.1, -1.39, -0.07], [0.35, -0.02, -2.35]]}, {"site": "Br", "mean": -1.09, "tensor": [[-1.01, 0, -0.14], [0, -0.96, 0], [-0.17, 0, -1.3]]}]}, "structure": {"cell": {"a": 10.052, "b": 14.142, "c": 7.584}, "sites": [["Sr", "4a", 0.2423, 0, 0], ["Sr", "4b", 0, 0.3631, 0.25], ["Sr", "4b", 0, 0.6355, 0.25], ["Sr", "8c", 0.1375, 0.1305, 0.4282], ["B", "4a", 0.627, 0, 0], ["B", "8c", 0.1947, 0.2113, 0.0278], ["O", "4a", 0.4887, 0, 0], ["O", "8c", 0.1174, 0.1469, 0.1166], ["O", "8c", 0.1429, 0.2988, 0.986], ["O", "8c", 0.1738, 0.3112, 0.4856], ["O", "8c", 0.1918, 0.498, 0.8399], ["Br", "4b", 0, 0.9378, 0.25]], "relaxed_in": "r²SCAN", "starting_structure": "a calculated one from the Materials Project"}, "ground_state": {"method": "r²SCAN", "program": "dft", "energy_above_hull_meV_per_atom": 10, "magnetic_order": "none"}, "run_times": {"this_property": ["HSE06 single point (36 atoms, 6 k-points): 21 s on 16 vCPUs (AMD EPYC).", "HSE06 DFPT permittivity and Born charges with their ground state (36 atoms, 6 k-points, further k-points of its own for the field's response): 2.6 min on 16 vCPUs (Intel Xeon).", "Together these used 47 vCPU-minutes."]}}